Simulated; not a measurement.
{"formula": "Ru2AsP3", "space_group": "Pm", "property": "relaxed structure and formation energy", "method": {"name": "r²SCAN", "program": "dft", "known_error": "On compounds other than oxides and halides in our tests, it missed measured formation enthalpies by 0.06 eV per atom and volumes by 1.6% on average. Its competing phases and elements may have used any of our builds. Put on one zero, their energies agreed within 0.13 meV per atom in nine of ten, but about one magnetic run in fifty ended in another state."}, "notes": ["A learned potential took the relaxation's first steps, and DFT finished it. No distortion of lower symmetry was looked for, except any that an order of spins or orbitals brings, so the crystal may be unstable against one.", "The hull is built from a list of measured and predicted phases of these elements, in the same method. Most of those were relaxed by a learned potential and then loosely by DFT, which in a few left the potential's cell as it was.", "In our tests the cohesive energies of 22 transition metals missed by 0.4 eV per atom on average, and a compound carries its elements' errors in proportion.", "A label such as Ru1 counts that element's sites, in the structure's order.", "Our list of phases has no other structure of this formula, so none was compared."], "caution": "Some of these results are doubtful; see the notes after them.", "values": {"formation_energy_eV_per_atom": -0.616, "energy_above_hull_meV_per_atom": 14, "cohesive_energy_eV_per_atom": 4.89, "band_gap_eV": 0.45, "gap_is_direct": false, "least_direct_gap_eV": 1.04, "density_g_per_cm3": 6.76, "volume_Å3_per_atom": 15.14, "magnetic_order": "none", "dimensions_of_bonding": 3, "is_polar": true, "nearest_neighbours_Å": {"P–P": 2.29, "As–P": 2.32, "Ru–P": 2.32}, "neighbours": {"Ru1": "5 P (1 at 2.32, 2 at 2.39 and 2 at 2.40 Å), 1 As at 2.45 Å and 2 Ru at 2.92 Å [RuP₅As octahedron, angles 75 to 105°]", "Ru2": "4 P (2 at 2.34, 1 at 2.37 and 1 at 2.39 Å), 2 As at 2.47 Å and 2 Ru at 2.92 Å [RuP₄As₂ octahedron, angles 72 to 105°]", "As": "1 P at 2.32 Å and 3 Ru (1 at 2.45 and 2 at 2.47 Å)", "P1": "1 As at 2.32 Å and 3 Ru (1 at 2.32 and 2 at 2.34 Å)", "P2": "1 P at 2.29 Å and 3 Ru at 2.39 Å", "P3": "1 P at 2.29 Å and 3 Ru (1 at 2.37 and 2 at 2.40 Å)"}, "lowest_mixture_of_other_formulas": [{"formula": "RuP2", "space_group": "Pnnm", "share_of_atoms": 0.75, "formation_energy_eV_per_atom": -0.69, "structure_is_from": "the Materials Project"}, {"formula": "RuAs2", "space_group": "Pnnm", "share_of_atoms": 0.25, "formation_energy_eV_per_atom": -0.451, "structure_is_from": "the Materials Project"}], "energy_above_that_mixture_meV_per_atom": 14}, "structure": {"cell": {"a": 5.197, "b": 2.923, "c": 5.98, "beta": 90.81}, "sites": [["Ru", "1a", 0, 0, 0], ["Ru", "1b", 0.4843, 0.5, 0.5135], ["As", "1a", 0.8341, 0, 0.3807], ["P", "1a", 0.1681, 0, 0.6423], ["P", "1b", 0.332, 0.5, 0.134], ["P", "1b", 0.6586, 0.5, 0.882]], "relaxed_in": "r²SCAN", "before_relaxation": {"source": "a calculated one from the Open Quantum Materials Database", "space_group": "Pm", "cell": {"a": 5.23, "b": 2.928, "c": 6.01, "beta": 90.94}, "sites": [["Ru", "1a", 0, 0, 0], ["Ru", "1b", 0.4835, 0.5, 0.514], ["As", "1a", 0.834, 0, 0.3794], ["P", "1a", 0.1671, 0, 0.6441], ["P", "1b", 0.333, 0.5, 0.1359], ["P", "1b", 0.6579, 0.5, 0.8819]]}}, "notes_on_the_results": {"notes": ["With a gap as narrow as this crystal's, r²SCAN can put the wrong valley lowest, as it does in Ge.", "Through its 5 P, Ru1 shares edges with 2 Ru, and corners with 6 Ru (Ru–P–Ru 123 to 125°). Through its 4 P, Ru2 shares corners with 8 Ru (Ru–P–Ru 77 to 125°). That count leaves out As.", "The formation energy is relative to hcp Ru, black As (not its usual form) and black P (measured enthalpies usually start from red P or else from white P, which lies higher).", "No moments survive from a start with parallel spins.", "The band gap is indirect, from a point near k = (0.5, 0.14, −0.49) to a point near k = (0, 0.23, 0). The least direct gap lies at a point near k = (0.03, 0.24, −0.27). Here k is in the reciprocal axes of the conventional cell.", "In r²SCAN, a gap as narrow as this crystal's is often half the real one, or less."]}, "run_times": {"relaxation_and_ground_state": ["The learned potential PET-MAD, first guess at the structure, which DFT may not use (6 atoms): 13 s on 4 vCPUs (AMD EPYC).", "r²SCAN single point, 3 runs (6 atoms): from 13 s (480 k-points) to 19 s (420 k-points) on 4 vCPUs (AMD EPYC), summing to 47 s.", "r²SCAN relaxation (6 atoms, 192 k-points, 6 steps): 24 s on 4 vCPUs (AMD EPYC).", "r²SCAN single point with band energies, 3 runs (6 atoms, 240 k-points): from 16 s (bands at 59 k-points) to 27 s (bands at 360 k-points) on 4 vCPUs (AMD EPYC), summing to 64 s.", "Together these used 9.9 vCPU-minutes."]}}